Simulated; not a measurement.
{"material": "amorphous Ge₃₄Sb₁₉As₇Se₄₀", "family": "chalcogenide glasses", "design": {"Ge": 34, "As": 7, "Sb": 19, "Si": 0, "Ga": 0, "chalcogens": {"Se": 100}}, "nominal_atomic_percent": {"Ge": 34, "Sb": 19, "As": 7, "Se": 40.0}, "method": "A learned potential (a NEP fitted to r²SCAN-D3) cooled 16 melts of about 400 atoms from 1400 K at 0.5 K/ps in LAMMPS. The melts were cooled under 0.1 GPa, which was then released. The densities and neighbours are the potential's, at 300 K, over the 16 that stayed amorphous. The mean coordination counts an atom's neighbours, which lie within 1.18 times the sum of the covalent radii. The neighbours are counted in the same way. The rest are means over small cells, which the potential quenched faster. r²SCAN-D3 in the DFT code relaxed the atoms without spin, in a cell whose volume the potential had set, and HSE06 was run on the result. A gap lies between a cell's highest filled and lowest empty levels at Γ. The gap without tail states leaves about four orbitals per hundred atoms out of each band. The formation energy is from the elements' crystals, with no correction. The quench is many orders of magnitude faster than any real melt's, and the glass has no hydrogen or pores, so a deposited film may be denser or lighter. This composition may crystallise or unmix when it is really melted. In tests r²SCAN-D3 lowered the potential's resting cells by 20 to 75 meV/atom, so the potential's structures are approximate.", "check_against_measurements": {"summary": "This method's density was compared with 44 bulk chalcogenide glasses. It was 5% low on average and 12% low at worst, and a change between any two was off by 4.4% (root mean square). Between like glasses of one series it did no better than keeping the volume of an atom constant. The error follows the composition, for a reason that is unchecked. Ge–As–Se glasses with at most 25% Ge and at least 60% Se were 6 to 10% too light and GeS₂ 12%, while selenides with 33 to 40% Ge were within 2%, glasses with Ga within about 3%, and tellurides 0 to 5% too light. The number density is the same quantity over the known mean mass, so it has the same errors. No deposited film was compared, and nor was any gap, formation energy or coordination number.", "properties": {"density": {"bar": "met", "least_change_taken_as_resolved": "13%"}, "number density": {"bar": "met", "least_change_taken_as_resolved": "13%"}}}, "density_g_per_cm3": {"mean": 4.969, "standard_error": 0.01}, "atoms_per_nm3": {"mean": 35.345, "standard_error": 0.073}, "mean_coordination": {"mean": 3.064, "standard_error": 0.007}, "formation_energy_ev_per_atom": {"mean": -0.059, "standard_error": 0.003}, "r2scan_gap_ev": {"mean": 0.658, "standard_error": 0.045}, "r2scan_gap_without_tail_states_ev": {"mean": 1.253, "standard_error": 0.039}, "hse06_gap_ev": {"mean": 0.915, "standard_error": 0.053}, "hse06_gap_without_tail_states_ev": {"mean": 1.573, "standard_error": 0.045}, "each_glass_density_g_per_cm3": [4.882, 4.981, 4.99, 5.002, 4.974, 5.067, 4.966, 4.942, 4.982, 4.989, 4.98, 4.98, 4.976, 4.923, 4.919, 4.949], "neighbours": {"As": {"As": {"number": 0.362, "distance_angstrom": 2.485}, "Ge": {"number": 1.828, "distance_angstrom": 2.501}, "Sb": {"number": 1.02, "distance_angstrom": 2.746}, "Se": {"number": 0.123, "distance_angstrom": 2.455}}, "Ge": {"As": {"number": 0.376, "distance_angstrom": 2.501}, "Ge": {"number": 0.89, "distance_angstrom": 2.526}, "Sb": {"number": 0.482, "distance_angstrom": 2.744}, "Se": {"number": 2.059, "distance_angstrom": 2.463}}, "Sb": {"As": {"number": 0.376, "distance_angstrom": 2.746}, "Ge": {"number": 0.862, "distance_angstrom": 2.744}, "Sb": {"number": 1.007, "distance_angstrom": 2.956}, "Se": {"number": 1.058, "distance_angstrom": 2.708}}, "Se": {"As": {"number": 0.021, "distance_angstrom": 2.455}, "Ge": {"number": 1.75, "distance_angstrom": 2.463}, "Sb": {"number": 0.502, "distance_angstrom": 2.708}}}, "small_cells": {"asked": 6, "relaxed": 6, "with_hse06": 6, "whose_relaxation_ended_early": 0, "with_crystalline_order": 0}, "run_times": ["a learned potential's quench at 0.5 K/ps in LAMMPS, 4 melts to a run, 4 runs (400 atoms): 6,627 to 6,942 s each on 4 vCPUs (AMD EPYC).", "a learned potential's quench of 6 small cells in LAMMPS (79 atoms): 236 s on 4 vCPUs (AMD EPYC).", "r²SCAN-D3 relaxation, 6 runs (78 to 83 atoms): 120 to 433 s each on 16 vCPUs (AMD EPYC, Intel Xeon).", "r²SCAN-D3 single point, 6 runs (78 to 83 atoms): 8 to 27 s each on 16 vCPUs (AMD EPYC, Intel Xeon).", "HSE06 single point, 6 runs (78 to 83 atoms): 23 to 103 s each on 16 vCPUs (AMD EPYC, Intel Xeon)."]}